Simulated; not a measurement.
{"formula": "PdSe", "space_group": "P4_2/m", "property": "shifts of the vibrations at Γ with pressure", "method": {"name": "harmonic modes at Γ, from force constants by perturbation theory in r²SCAN, in cells with 2% less and more volume, with the shape and atoms relaxed", "program": "The DFT code, with our own scripts for the modes and their slopes", "known_error": "In our only test on a metal, Sb, the slope was nearly twice the measured one, while in 14 insulators without moments, half of 62 measured slopes, all under 10 cm⁻¹ per GPa, were met within 0.4."}, "notes": ["A Grüneisen parameter is −d ln ν/d ln V, and a slope is that times the frequency over the bulk modulus, both at zero pressure and 0 K.", "In our tests, two codes' Grüneisen parameters differed by up to 0.15 for lines above 170 cm⁻¹, and mostly by up to 0.4 for those from 90 to 150, and none under 90 was compared. For a line near 90 cm⁻¹ that pressure softens fast, they were −5.9 and −4.4.", "In our tests on 20 non-magnetic metals in r²SCAN, 1.5 times the k-points along each axis changed the highest line's Grüneisen parameter by 3% or less in 18, and by 10 and 14% in the other two.", "The k-points can move a metal's low modes far: in our tests a denser mesh raised one by half in one metal, and made a large imaginary one real in another."], "caution": "Some of these results are doubtful; see the notes after them.", "values": {"highest_mode_slope_cm-1_per_GPa": 3.5, "highest_mode_gruneisen_parameter": 1.39, "least_gruneisen_parameter_of_modes_from_50_cm-1": -0.5, "modes": [{"frequency_cm-1": 60, "symmetry": "Bg", "allowed_in": "Raman", "gruneisen_parameter": -0.5, "slope_cm-1_per_GPa": -0.3, "kinetic_energy_and_motion": "Pd 99%"}, {"frequency_cm-1": 85, "symmetry": "Bu", "allowed_in": "neither Raman nor infrared", "gruneisen_parameter": -0.1, "slope_cm-1_per_GPa": -0.1, "kinetic_energy_and_motion": "Se 57%, Pd 43%"}, {"frequency_cm-1": 90, "symmetry": "Bg", "allowed_in": "Raman", "gruneisen_parameter": 0.8, "slope_cm-1_per_GPa": 0.7, "kinetic_energy_and_motion": "Pd 97%"}, {"frequency_cm-1": 90, "symmetry": "Ag", "allowed_in": "Raman", "gruneisen_parameter": 0.9, "slope_cm-1_per_GPa": 0.8, "kinetic_energy_and_motion": "Pd 92%"}, {"frequency_cm-1": 94, "symmetry": "Eg", "allowed_in": "Raman", "gruneisen_parameter": 0.5, "slope_cm-1_per_GPa": 0.5, "kinetic_energy_and_motion": "Se 51%, Pd 49%"}, {"frequency_cm-1": 96, "symmetry": "Eu", "allowed_in": "infrared", "gruneisen_parameter": 0.0, "slope_cm-1_per_GPa": 0.0, "kinetic_energy_and_motion": "Pd 78%, Se 22%"}, {"frequency_cm-1": 98, "symmetry": "Eu", "allowed_in": "infrared", "gruneisen_parameter": 0.4, "slope_cm-1_per_GPa": 0.4, "kinetic_energy_and_motion": "Pd 90%"}, {"frequency_cm-1": 101, "symmetry": "Ag", "allowed_in": "Raman", "gruneisen_parameter": 0.6, "slope_cm-1_per_GPa": 0.6, "kinetic_energy_and_motion": "Pd 58%, Se 42%"}, {"frequency_cm-1": 105, "symmetry": "Au", "allowed_in": "infrared", "gruneisen_parameter": 0.0, "slope_cm-1_per_GPa": 0.0, "kinetic_energy_and_motion": "Pd 97%"}, {"frequency_cm-1": 116, "symmetry": "Bg", "allowed_in": "Raman", "gruneisen_parameter": 1.9, "slope_cm-1_per_GPa": 2.1, "kinetic_energy_and_motion": "Pd 51%, Se 49%"}, {"frequency_cm-1": 117, "symmetry": "Eg", "allowed_in": "Raman", "gruneisen_parameter": 1.8, "slope_cm-1_per_GPa": 2.0, "kinetic_energy_and_motion": "Pd 52%, Se 48%"}, {"frequency_cm-1": 119, "symmetry": "Eu", "allowed_in": "infrared", "gruneisen_parameter": 0.0, "slope_cm-1_per_GPa": 0.0, "kinetic_energy_and_motion": "Pd 77%, Se 23%"}, {"frequency_cm-1": 134, "symmetry": "Au", "allowed_in": "infrared", "gruneisen_parameter": 0.5, "slope_cm-1_per_GPa": 0.6, "kinetic_energy_and_motion": "Se 50%, Pd 50%"}, {"frequency_cm-1": 170, "symmetry": "Eu", "allowed_in": "infrared", "gruneisen_parameter": 1.54, "slope_cm-1_per_GPa": 2.5, "kinetic_energy_and_motion": "Pd 76%, Se 24%"}, {"frequency_cm-1": 170, "symmetry": "Bu", "allowed_in": "neither Raman nor infrared", "gruneisen_parameter": 1.61, "slope_cm-1_per_GPa": 2.6, "kinetic_energy_and_motion": "Pd 57%, Se 43%"}, {"frequency_cm-1": 189, "symmetry": "Eg", "allowed_in": "Raman", "gruneisen_parameter": 1.04, "slope_cm-1_per_GPa": 1.9, "kinetic_energy_and_motion": "Se 94%"}, {"frequency_cm-1": 193, "symmetry": "Au", "allowed_in": "infrared", "gruneisen_parameter": 1.85, "slope_cm-1_per_GPa": 3.5, "kinetic_energy_and_motion": "Se 100%"}, {"frequency_cm-1": 194, "symmetry": "Bu", "allowed_in": "neither Raman nor infrared", "gruneisen_parameter": 1.5, "slope_cm-1_per_GPa": 2.8, "kinetic_energy_and_motion": "Se 81%, Pd 19%"}, {"frequency_cm-1": 201, "symmetry": "Ag", "allowed_in": "Raman", "gruneisen_parameter": 0.81, "slope_cm-1_per_GPa": 1.6, "kinetic_energy_and_motion": "Se 90%"}, {"frequency_cm-1": 217, "symmetry": "Bg", "allowed_in": "Raman", "gruneisen_parameter": 1.22, "slope_cm-1_per_GPa": 2.6, "kinetic_energy_and_motion": "Se 97%"}, {"frequency_cm-1": 220, "symmetry": "Bu", "allowed_in": "neither Raman nor infrared", "gruneisen_parameter": 2.05, "slope_cm-1_per_GPa": 4.4, "kinetic_energy_and_motion": "Se 65%, Pd 35%; stretches Pd–Se"}, {"frequency_cm-1": 222, "symmetry": "Eu", "allowed_in": "infrared", "gruneisen_parameter": 2.08, "slope_cm-1_per_GPa": 4.5, "kinetic_energy_and_motion": "Se 76%, Pd 24%; stretches Pd–Se"}, {"frequency_cm-1": 222, "symmetry": "Ag", "allowed_in": "Raman", "gruneisen_parameter": 1.76, "slope_cm-1_per_GPa": 3.8, "kinetic_energy_and_motion": "Se 96%"}, {"frequency_cm-1": 226, "symmetry": "Eg", "allowed_in": "Raman", "gruneisen_parameter": 2.07, "slope_cm-1_per_GPa": 4.5, "kinetic_energy_and_motion": "Pd 52%, Se 48%; stretches Pd–Se"}, {"frequency_cm-1": 230, "symmetry": "Eg", "allowed_in": "Raman", "gruneisen_parameter": 2.5, "slope_cm-1_per_GPa": 5.6, "kinetic_energy_and_motion": "Se 59%, Pd 41%; stretches Pd–Se"}, {"frequency_cm-1": 233, "symmetry": "Bg", "allowed_in": "Raman", "gruneisen_parameter": 1.53, "slope_cm-1_per_GPa": 3.4, "kinetic_energy_and_motion": "Se 84%, Pd 16%; stretches Pd–Se"}, {"frequency_cm-1": 235, "symmetry": "Bg", "allowed_in": "Raman", "gruneisen_parameter": 1.91, "slope_cm-1_per_GPa": 4.3, "kinetic_energy_and_motion": "Se 66%, Pd 34%; stretches Pd–Se"}, {"frequency_cm-1": 235, "symmetry": "Au", "allowed_in": "infrared", "gruneisen_parameter": 1.73, "slope_cm-1_per_GPa": 3.9, "kinetic_energy_and_motion": "Se 50%, Pd 50%; stretches Pd–Se"}, {"frequency_cm-1": 237, "symmetry": "Bu", "allowed_in": "neither Raman nor infrared", "gruneisen_parameter": 1.57, "slope_cm-1_per_GPa": 3.6, "kinetic_energy_and_motion": "Se 56%, Pd 44%; stretches Pd–Se"}, {"frequency_cm-1": 243, "symmetry": "Ag", "allowed_in": "Raman", "gruneisen_parameter": 2.28, "slope_cm-1_per_GPa": 5.3, "kinetic_energy_and_motion": "Se 64%, Pd 36%; stretches Pd–Se"}, {"frequency_cm-1": 252, "symmetry": "Eu", "allowed_in": "infrared", "gruneisen_parameter": 2.07, "slope_cm-1_per_GPa": 5.0, "kinetic_energy_and_motion": "Se 55%, Pd 45%; stretches Pd–Se"}, {"frequency_cm-1": 257, "symmetry": "Au", "allowed_in": "infrared", "gruneisen_parameter": 1.69, "slope_cm-1_per_GPa": 4.2, "kinetic_energy_and_motion": "Se 54%, Pd 46%; stretches Pd–Se"}, {"frequency_cm-1": 259, "symmetry": "Eu", "allowed_in": "infrared", "gruneisen_parameter": 1.39, "slope_cm-1_per_GPa": 3.5, "kinetic_energy_and_motion": "Pd 53%, Se 47%; stretches Pd–Se"}], "bulk_modulus_GPa": 103, "percent_change_of_axes_for_1_percent_of_volume": {"a": 0.36, "c": 0.28}}, "structure": {"cell": {"a": 6.789, "c": 6.96}, "sites": [["Pd", "2c", 0, 0.5, 0], ["Pd", "2e", 0, 0, 0.25], ["Pd", "4j", 0.4683, 0.2599, 0], ["Se", "8k", 0.1935, 0.3077, 0.229]], "relaxed_in": "r²SCAN", "starting_structure": "a calculated one from the Materials Project"}, "ground_state": {"method": "r²SCAN", "program": "dft", "energy_above_hull_meV_per_atom": 0, "magnetic_order": "none"}, "notes_on_the_results": {"notes": ["If it's really a metal, free electrons largely hide the infrared lines.", "A separate calculation of its harmonic spectrum, by frozen waves, found no imaginary mode at its own wavevectors.", "The remaining notes are on the crystal's structure and ground state.", "The ground state's bands, in r²SCAN, touch or overlap only slightly, and that functional can close a real gap."]}, "run_times": {"this_property": ["r²SCAN relaxation in a fixed cell, 5 runs (16 atoms, 250 k-points): from 18 s (2 steps) to 1.7 min (4 steps) on 16 vCPUs (AMD EPYC), summing to 3.1 min.", "r²SCAN DFPT Γ-point phonons with their ground state, 3 runs (16 atoms, 250 k-points): 50 to 57 min each on 16 vCPUs (AMD EPYC), summing to 2.7 h.", "Together these used 44 vCPU-hours."]}}